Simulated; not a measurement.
{"material": "Pm-3m YbPd(110) on P-3m1 TiSe₂(0001)", "family": "joints between two conductors", "design": {"substrate": "TiSe2", "film": "YbPd", "fit": 1}, "method": "One abrupt interface between two stoichiometric slabs in vacuum, at 0 K, with the film strained to the substrate. Indices are on the axes of each space group's standard setting. Each crystal was relaxed beforehand in r²SCAN+rVV10 in VASP. The learned potential PET-MAD ranked its faces and endings, and with D3 chose the arrangement, and but for magnetic metals and some other magnets set the film's thinning and inner displacements and each slab's far face, which DFT holds as they are. r²SCAN+rVV10 in our DFT code (PAW, 480 eV, dipole correction) relaxed up to 6 Å on each side of the interface, and the same atoms of each slab alone, for up to three pairs of endings. The values are those of the pair with the highest work of separation less the cost of its two cuts, which is the potential's less what the bare slabs gain in DFT.", "check_against_measurements": {"summary": "The works were compared with published values for 30 pairs. The 6 pairs of solid elements, whose values rest on estimated surface energies, were 0.27 J/m² off (root mean square), but the 24 of a metal on a carbide, nitride or boride, mostly measured as liquid drops and then raised by 28% (the median by which the solid metals' calculated surface energies exceed their liquids' measured surface tensions), were 1.3 J/m² too high on average, and their differences hardly beat predicting none (1.15 against 1.26 J/m²). The work functions of 41 faces, nearly all of elements, were 0.31 eV off, and 0.11 eV too low on average. Works between other compounds, and the distance, are unchecked. About a fifth of the library was added after this comparison: most of its magnets, ordered alloys and semimetals, every crystal of over 24 atoms, and those with Pr, Nd or a noble gas.", "properties": {"work of separation": {"bar": "missed, with an error in a change of 1.18 J/m², against a bar of 0.45 and 1.44 for predicting no change", "least_change_taken_as_resolved": "1.45 J/m²"}, "contact potential": {"bar": "missed, with an error in a change of 0.41 eV, against a bar of 0.30 and 0.82 for predicting no change", "least_change_taken_as_resolved": "0.45 eV"}}}, "warnings": ["Nothing tests how far the two crystals would react in time, or whether this interface could be grown. Other faces, endings or oxygen contents can give very different values."], "caution": "Some of these results are doubtful; see the notes after them.", "substrate": {"formula": "TiSe2", "space_group": "P-3m1", "lattice_lengths_A": [3.546, 3.546, 6.074], "face": "(0001)", "cells_in_the_ending": 1, "outer_planes_before_relaxing": "Se, Ti at 1.5 Å", "on_the_relaxed_bare_face": "each element's outermost atom lies at a depth of 0.0 Å for Se and 1.5 Å for Ti", "bare_work_function_eV": 5.5}, "film": {"formula": "YbPd", "space_group": "Pm-3m", "lattice_lengths_A": [3.39, 3.39, 3.39], "face": "(110)", "cells_in_the_ending": 1, "outer_planes_before_relaxing": "YbPd, YbPd at 2.4 Å", "on_the_relaxed_bare_face": "each element's outermost atom lies at a depth of 0.0 Å for Yb and 0.4 Å for Pd", "note": "The lattice lengths are the unstrained crystal's, and the bare levels the strained film's.", "bare_work_function_eV": 3.21}, "fit": "4 cells of YbPd(110) on 6 of TiSe₂(0001), with [001] along [11-20], in 65.3 Å² and 76 atoms; the film is strained by +4.6% and −3.9% in the plane and −0.5% along its normal", "values": {"work_of_separation_J_per_m2": 1.57, "shortest_distance_across_A": 2.72, "contact_potential_eV": -2.29}, "standard_errors": {}, "definitions": {"work_of_separation_J_per_m2": "The energy to part the interface into two relaxed slabs, with the film still strained.", "shortest_distance_across_A": "The shortest distance between an atom of the substrate and one of the film.", "contact_potential_eV": "The film's work function less the substrate's, on the bare faces that join."}, "search": ["the learned potential PET-MAD, with D3's dispersion, relaxed 32 placings, and has a work of separation of 1.57 J/m² for this one", "TiSe₂ ends, before relaxing and in one cell of its face, in Se, Ti at 1.5 Å", "YbPd ends, before relaxing and in one cell of its face, in YbPd, YbPd at 2.4 Å", "the potential has no spin, and was given Ca in place of Yb"], "other_endings": [], "bonding": "shortest distance across 2.72 Å (Yb–Se, the film's atom first); contacts within 1.17 times their covalent radii and 0.7 Å of both atoms' shortest: Yb–Se 15.3 per nm² at 2.72–3.37 Å, Pd–Se 3.1 per nm² at 2.77–2.79 Å", "structure": {"cell_A": [[3.546, 0.0, 0.0], [0.0, 18.426, 0.0], [0.0, 0.0, 35.84]], "symbols": "Se Ti Se Se Ti Se Se Ti Se Se Ti Se Se Ti Se Se Ti Se Se Ti Se Se Ti Se Se Ti Se Se Ti Se Se Ti Se Se Ti Se Yb Pd Yb Pd Yb Pd Yb Pd Yb Pd Yb Pd Yb Pd Yb Pd Yb Pd Yb Pd Yb Pd Yb Pd Yb Pd Yb Pd Yb Pd Yb Pd Yb Pd Yb Pd Yb Pd Yb Pd", "substrate_atoms": 36, "positions_from_the_learned_potential_A": [[1.77, 1.02, 6.99], [3.54, 18.42, 8.51], [3.54, 2.05, 10.03], [1.78, 0.98, 13.01], [0.0, 18.37, 14.51], [3.54, 2.08, 15.87], [3.54, 4.09, 6.99], [1.76, 3.06, 8.51], [1.77, 5.12, 10.03], [3.54, 4.17, 12.97], [1.76, 3.11, 14.4], [1.78, 5.11, 16.24], [1.77, 7.17, 6.99], [3.54, 6.13, 8.51], [3.54, 8.19, 10.03], [1.77, 7.09, 13.0], [3.54, 6.17, 14.59], [3.54, 8.34, 15.96], [3.54, 10.24, 6.99], [1.76, 9.2, 8.51], [1.77, 11.26, 10.03], [3.55, 10.26, 12.86], [1.77, 9.19, 14.31], [1.78, 11.22, 15.9], [1.77, 13.31, 6.99], [3.54, 12.27, 8.51], [3.54, 14.33, 10.03], [1.78, 13.39, 12.97], [3.55, 12.31, 14.38], [0.0, 14.17, 16.14], [3.54, 16.38, 6.99], [1.76, 15.34, 8.51], [1.77, 17.41, 10.03], [0.0, 16.32, 13.1], [1.78, 15.34, 14.63], [1.78, 17.49, 16.26], [0.04, 16.01, 28.85], [1.81, 13.7, 28.29], [0.04, 13.7, 26.06], [1.81, 16.01, 26.3], [0.04, 16.01, 23.6], [1.81, 13.7, 23.6], [0.03, 13.69, 21.14], [1.81, 16.0, 20.88], [0.03, 16.07, 18.23], [1.81, 13.74, 18.98], [0.04, 11.4, 28.85], [1.81, 9.1, 28.29], [0.04, 9.1, 26.06], [1.81, 11.4, 26.3], [0.04, 11.4, 23.6], [1.81, 9.1, 23.6], [0.03, 9.1, 21.13], [1.8, 11.41, 20.83], [0.02, 11.42, 18.2], [1.8, 9.05, 18.96], [0.04, 6.79, 28.85], [1.81, 4.49, 28.29], [0.04, 4.49, 26.06], [1.81, 6.79, 26.3], [0.04, 6.79, 23.6], [1.81, 4.49, 23.6], [0.04, 4.54, 21.19], [1.81, 6.8, 20.86], [0.03, 6.7, 18.25], [1.81, 4.48, 18.9], [0.04, 2.19, 28.85], [1.81, 18.31, 28.29], [0.04, 18.31, 26.06], [1.81, 2.19, 26.3], [0.04, 2.19, 23.6], [1.81, 18.31, 23.6], [0.04, 18.26, 21.18], [1.82, 2.18, 21.0], [0.05, 2.2, 18.59], [1.8, 18.32, 18.9]], "relaxed_positions_A": [[1.77, 1.02, 6.99], [3.54, 18.42, 8.51], [3.54, 2.05, 10.03], [1.78, 0.98, 13.07], [0.01, 18.36, 14.57], [3.55, 2.07, 15.96], [3.54, 4.09, 6.99], [1.76, 3.06, 8.51], [1.77, 5.12, 10.03], [3.55, 4.15, 13.02], [1.77, 3.11, 14.45], [1.78, 5.14, 16.23], [1.77, 7.17, 6.99], [3.54, 6.13, 8.51], [3.54, 8.19, 10.03], [1.78, 7.11, 13.01], [3.55, 6.19, 14.6], [3.55, 8.32, 16.0], [3.54, 10.24, 6.99], [1.76, 9.2, 8.51], [1.77, 11.26, 10.03], [3.55, 10.27, 12.93], [1.78, 9.2, 14.35], [1.78, 11.2, 15.97], [1.77, 13.31, 6.99], [3.54, 12.27, 8.51], [3.54, 14.33, 10.03], [1.78, 13.38, 13.02], [3.55, 12.33, 14.46], [0.01, 14.15, 16.23], [3.54, 16.38, 6.99], [1.76, 15.34, 8.51], [1.77, 17.41, 10.03], [0.01, 16.31, 13.17], [1.78, 15.32, 14.7], [1.78, 17.47, 16.29], [0.03, 16.0, 28.77], [1.8, 13.69, 28.22], [0.03, 13.7, 25.98], [1.8, 16.0, 26.22], [0.03, 16.0, 23.53], [1.8, 13.7, 23.53], [0.02, 13.69, 21.09], [1.8, 15.98, 20.85], [0.02, 16.09, 18.2], [1.8, 13.77, 18.92], [0.03, 11.39, 28.77], [1.8, 9.09, 28.22], [0.03, 9.09, 25.98], [1.8, 11.39, 26.22], [0.03, 11.39, 23.53], [1.8, 9.09, 23.53], [0.03, 9.11, 21.07], [1.8, 11.4, 20.81], [0.02, 11.44, 18.22], [1.8, 9.04, 18.89], [0.03, 6.79, 28.77], [1.8, 4.48, 28.22], [0.03, 4.48, 25.98], [1.8, 6.78, 26.22], [0.03, 6.79, 23.53], [1.8, 4.48, 23.53], [0.03, 4.55, 21.16], [1.8, 6.81, 20.84], [0.03, 6.68, 18.24], [1.8, 4.46, 18.91], [0.03, 2.18, 28.77], [1.8, 18.3, 28.22], [0.03, 18.3, 25.98], [1.8, 2.18, 26.22], [0.03, 2.18, 23.53], [1.8, 18.3, 23.53], [0.03, 18.23, 21.16], [1.8, 2.17, 21.06], [0.04, 2.19, 18.68], [1.8, 18.33, 18.94]], "largest_force_eV_per_A": 0.018}, "notes_on_the_results": {"warnings": ["TiSe₂ has few states at its Fermi level, which its faces, strain or doping can therefore move, and it's calculated without spin–orbit coupling."]}, "run_times": ["structure search with the learned potential PET-MAD and D3 (76 atoms): 113 s on 16 vCPUs (AMD EPYC).", "r²SCAN+rVV10 relaxation of a slab in our DFT code, 2 runs (40 to 76 atoms): 1,077 to 3,440 s each on 16 vCPUs (Intel Xeon).", "r²SCAN+rVV10 single point of a slab in our DFT code (76 atoms): 1,434 s on 60 vCPUs (AMD EPYC).", "r²SCAN+rVV10 relaxation of a slab in our DFT code (36 atoms): 166 s on 16 vCPUs (Intel Xeon).", "r²SCAN+rVV10 single point of a slab in our DFT code (36 atoms): 91 s on 16 vCPUs (Intel Xeon).", "r²SCAN+rVV10 single point of a slab in our DFT code (40 atoms): 2,061 s on 16 vCPUs (Intel Xeon)."]}